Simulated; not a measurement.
{"formula": "C18H17Cl2NO5", "space_group": "P1", "property": "relaxed structure and formation energy", "method": {"name": "r²SCAN+rVV10", "program": "dft", "known_error": "On molecular and organic crystals with hydrogen in our tests, none with a Hubbard U, it put 14 formation energies 0.1 eV per atom below their measured enthalpies, and made volumes 5% too small, on average. Its competing phases and elements may have used any of our builds. Put on one zero, their energies agreed within 0.13 meV per atom in nine of ten, but about one magnetic run in fifty ended in another state."}, "notes": ["The hull is built from a list of measured and predicted phases of these elements, in the same method. Most of those were relaxed by a learned potential and then loosely by DFT, which in a few left the potential's cell as it was.", "The formation energy leaves out zero-point energy, which matters with so much hydrogen.", "The cohesive energy is relative to free atoms, and not to free molecules.", "An organic compound can lie far above the hull and still keep, since its bonds change only over high barriers.", "The groups are judged by their atoms' distances, and leave out bonds to metals.", "A label such as C1 counts that element's sites, in the structure's order.", "The formation energy is relative to graphite, H₂ molecules, O₂ molecules, N₂ molecules and Cl₂ molecules.", "Our list of phases has no other structure of this formula, so none was compared."], "caution": "Some of these results are doubtful; see the notes after them.", "structure": {"cell": {"a": 4.815, "b": 6.432, "c": 14.66, "alpha": 89.31, "beta": 79.65, "gamma": 75.73}, "sites": [["C", "1a", 0, 0, 0], ["C", "1a", -0.0122, 0.1116, 0.1639], ["C", "1a", 0.0248, 0.0445, 0.2613], ["C", "1a", 0.0568, 0.9256, 0.0942], ["C", "1a", 0.0792, 0.4474, 0.8429], ["C", "1a", 0.1075, 0.2634, 0.7904], ["C", "1a", 0.2723, 0.4163, 0.4505], ["C", "1a", 0.3039, 0.5528, 0.5187], ["C", "1a", 0.4079, 0.4302, 0.3593], ["C", "1a", 0.4725, 0.6995, 0.4961], ["C", "1a", 0.5757, 0.5778, 0.3364], ["C", "1a", 0.6103, 0.7132, 0.4048], ["C", "1a", 0.6943, 0.6377, 0.7643], ["C", "1a", 0.7192, 0.4544, 0.712], ["C", "1a", 0.7938, 0.8712, 0.3834], ["C", "1a", 0.8334, 0.8362, 0.8841], ["C", "1a", 0.8713, 0.6344, 0.8302], ["C", "1a", 0.9245, 0.2699, 0.7268], ["H", "1a", -0.0343, 0.1882, 0.3071], ["H", "1a", 0.0076, 0.8071, 0.4028], ["H", "1a", 0.1602, 0.0842, 0.9671], ["H", "1a", 0.1376, 0.3036, 0.4679], ["H", "1a", 0.2186, 0.446, 0.8933], ["H", "1a", 0.2508, 0.958, 0.2632], ["H", "1a", 0.1908, 0.55, 0.5895], ["H", "1a", 0.2676, 0.1178, 0.7994], ["H", "1a", 0.382, 0.3265, 0.3053], ["H", "1a", 0.4962, 0.8058, 0.5495], ["H", "1a", 0.5371, 0.7842, 0.7542], ["H", "1a", 0.5843, 0.4525, 0.6607], ["H", "1a", 0.6792, 0.5893, 0.2651], ["H", "1a", 0.6907, 1.0216, 0.424], ["H", "1a", 0.7601, 0.1958, 0.1652], ["H", "1a", 0.7807, 0.105, 0.0069], ["H", "1a", 0.9204, 0.8188, 0.1218], ["O", "1a", 0.0226, 0.8154, 0.9423], ["O", "1a", 0.1276, 0.9112, 0.6886], ["O", "1a", 0.6532, 1.0012, 0.8758], ["O", "1a", 0.8304, 0.9127, 0.2871], ["O", "1a", 0.7703, 0.0759, 0.6227], ["N", "1a", -0.0574, 0.0722, 0.6753], ["Cl", "1a", 0.194, 0.3066, 0.1273], ["Cl", "1a", 0.4263, 0.7639, 0.0854]], "relaxed_in": "r²SCAN+rVV10", "before_relaxation": {"source": "a measured one from the Crystallography Open Database", "space_group": "P1", "cell": {"a": 4.945, "b": 6.61, "c": 14.853, "alpha": 88.98, "beta": 81.05, "gamma": 77.28}, "sites": [["C", "1a", 0, 0, 0], ["C", "1a", 0.0007, 0.1102, 0.1603], ["C", "1a", 0.04, 0.05, 0.2569], ["C", "1a", 0.0583, 0.9315, 0.0929], ["C", "1a", 0.1036, 0.467, 0.8422], ["C", "1a", 0.1423, 0.2915, 0.7901], ["C", "1a", 0.3201, 0.4371, 0.4493], ["C", "1a", 0.3489, 0.5746, 0.5129], ["C", "1a", 0.4511, 0.4431, 0.3613], ["C", "1a", 0.5124, 0.7167, 0.4886], ["C", "1a", 0.6144, 0.585, 0.3371], ["C", "1a", 0.6493, 0.7223, 0.4004], ["C", "1a", 0.7411, 0.6379, 0.7593], ["C", "1a", 0.7767, 0.4617, 0.7074], ["C", "1a", 0.8329, 0.8748, 0.3777], ["C", "1a", 0.8555, 0.838, 0.8812], ["C", "1a", 0.9022, 0.6431, 0.8277], ["C", "1a", 0.9743, 0.2926, 0.7244], ["H", "1a", 0.0041, 0.1723, 0.2958], ["H", "1a", 0.0206, 0.8147, 0.39], ["H", "1a", 0.1347, 0.0789, 0.9727], ["H", "1a", 0.2118, 0.3398, 0.4657], ["H", "1a", 0.2126, 0.4688, 0.8878], ["H", "1a", 0.2296, 0.9718, 0.2586], ["H", "1a", 0.2583, 0.5721, 0.5725], ["H", "1a", 0.2788, 0.1744, 0.7988], ["H", "1a", 0.4296, 0.3509, 0.3178], ["H", "1a", 0.5308, 0.8101, 0.5321], ["H", "1a", 0.6078, 0.7552, 0.7486], ["H", "1a", 0.6687, 0.4578, 0.6617], ["H", "1a", 0.7023, 0.588, 0.2771], ["H", "1a", 0.7589, 0.9987, 0.4155], ["H", "1a", 0.8033, 0.1804, 0.1624], ["H", "1a", 0.8133, 0.0879, 0.0042], ["H", "1a", 0.9311, 0.8407, 0.1153], ["O", "1a", 0.0212, 0.819, 0.9452], ["O", "1a", 0.1846, 0.9483, 0.6863], ["O", "1a", 0.6891, 0.9945, 0.8691], ["O", "1a", 0.8435, 0.927, 0.2851], ["O", "1a", 0.8567, 0.1008, 0.6149], ["N", "1a", 0.0107, 0.0993, 0.6706], ["Cl", "1a", 0.2065, 0.2986, 0.1235], ["Cl", "1a", 0.4112, 0.7798, 0.0865]]}}, "values": {"formation_energy_eV_per_atom": -0.202, "energy_above_hull_meV_per_atom": 326, "cohesive_energy_eV_per_atom": 4.86, "band_gap_eV": 1.63, "gap_is_direct": true, "least_direct_gap_eV": 1.63, "density_g_per_cm3": 1.53, "volume_Å3_per_atom": 10.06, "magnetic_order": "none", "covalent_groups_of_non_metals_per_formula_unit": {"C18H17Cl2NO5": 1}, "dimensions_of_bonding": 0, "is_polar": true, "nearest_neighbours_Å": {"C–H": 1.08, "C–O": 1.21, "O–N": 1.23, "C–C": 1.38, "C–Cl": 1.8}, "neighbours": {"C1, C3 and C15": "2 H at 1.09 to 1.10 Å (107 to 110° apart), 1 O at 1.41 to 1.44 Å and 1 C at 1.50 to 1.52 Å (O–C–C 105 to 110°)", "C2 and C4": "1 H at 1.09 Å, 2 C at 1.51 to 1.52 Å (C–C–C 112 to 114°) and 1 Cl at 1.80 to 1.81 Å", "C5, C6, C7, C8, C9, C10, C11, C13 and C14": "1 H at 1.08 to 1.09 Å and 2 C at 1.38 to 1.40 Å (C–C–C 118 to 121°)", "C12 and C17": "3 C at 1.39 to 1.50 Å", "C16": "2 O at 1.21 and 1.34 Å (124° apart) and 1 C at 1.48 Å", "C18": "2 C at 1.39 Å and 1 N at 1.46 Å", "H1, H2, H3, H4, H5, H6, H7, H8, H9, H10, H11, H12, H13, H14, H15, H16 and H17": "1 C at 1.08 to 1.10 Å", "O1 and O4": "2 C at 1.34 to 1.44 Å (112 to 117° apart)", "O2 and O5": "1 N at 1.23 Å", "O3": "1 C at 1.21 Å", "N": "2 O at 1.23 Å (124° apart) and 1 C at 1.46 Å", "Cl1 and Cl2": "1 C at 1.80 to 1.81 Å"}, "lowest_mixture_of_other_formulas": [{"formula": "C", "share_of_atoms": 0.407}, {"formula": "(H3O)Cl·3H2O", "space_group": "P2_1", "share_of_atoms": 0.326, "formation_energy_eV_per_atom": -1.045, "structure_is_by_analogy": true}, {"formula": "NH4Cl", "space_group": "P-43m", "share_of_atoms": 0.14, "formation_energy_eV_per_atom": -0.706, "structure_is_from": "the Materials Project"}, {"formula": "H2O", "space_group": "R-3", "share_of_atoms": 0.07, "formation_energy_eV_per_atom": -1.067, "structure_is_from": "the Materials Project"}, {"formula": "CH4", "space_group": "I-43m", "share_of_atoms": 0.058, "formation_energy_eV_per_atom": -0.258, "structure_is_from": "the Materials Project"}], "energy_above_that_mixture_meV_per_atom": 326}, "measured": ["Measured at an unlisted temperature: a = 4.945 Å, b = 6.610 Å, c = 14.853 Å, α = 88.98°, β = 81.05° and γ = 77.28° (Journal of the American Chemical Society, 2011; COD 4106190). The relaxed volume is 7.5% smaller. In the measured cell, the relaxed fractional coordinates put the farthest atom 0.33 Å from its measured place.", "Measured: volume 10.88 Å³/atom (296 K, diffraction)."], "notes_on_the_results": {"notes": ["DFT reaches this structure both by itself and after a learned potential has taken the relaxation's first steps. No distortion of lower symmetry was looked for, except any that an order of spins or orbitals brings, so the crystal may be unstable against one.", "The crystal's relaxation moved far from the starting structure.", "Its volume ends 8% smaller than in the measured structure from which it began. The calculation leaves out thermal and zero-point expansion.", "The strongest bonds, judged by their lengths, form separate C₁₈H₁₇O₅NCl₂ groups, and the shortest contact between those is H–H at 2.25 Å. Between atoms other than H it is C–O at 3.01 Å.", "No moments survive from a start with parallel spins.", "The band gap is direct, at the zone-boundary point k = (0.5, 0, 0.5). The valence bands are as high at the zone-boundary point k = (0.5, 0, 0), to within 0.01 eV. Here k is in the reciprocal axes of the conventional cell.", "In our tests on crystals of molecules, so narrow a gap in r²SCAN+rVV10 was typically 25 to 40% narrower than HSE06's, which may itself be too narrow."]}, "run_times": {"relaxation_and_ground_state": ["The learned potential PET-MAD, first guess at the structure, which DFT may not use (43 atoms): 47 s on 4 vCPUs (AMD EPYC).", "r²SCAN+rVV10 single point, 2 runs (43 atoms, 24 k-points, spin-polarised): 16 s each on 16 vCPUs (AMD EPYC).", "r²SCAN+rVV10 relaxation, 4 runs (43 atoms): from 12 s (24 k-points, 2 steps) to 49 s (24 k-points, 13 steps) on 16 vCPUs (AMD EPYC), summing to 1.9 min.", "r²SCAN+rVV10 single point with band energies, 3 runs (43 atoms, 24 k-points): from 17 s (bands at 30 k-points) to 29 s (bands at 101 k-points) on 16 vCPUs (AMD EPYC), summing to 69 s.", "Together these used 61 vCPU-minutes."]}}